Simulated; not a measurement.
{"material": "amorphous SiO₂/largely crystalline HfO₂ with an oxide layer of 75% Ce and 25% Tc", "family": "dipole layers between amorphous silica and largely crystalline hafnia", "design": {"dopant": "Ce", "codopant": "Tc", "share": 25}, "added_cations_1e14_per_cm2": {"Ce": 5.44, "Tc": 1.81}, "method": "Learned potentials made this structure. NEP89 quenched the two films, and PET-MAD relaxed them, and then, with every mass set to 25 u, melted the middle of the stack at 5000 K, held it at 3200 K for 4.5 ps, cooled it to 1400 K in 9 ps and then to 100 K, and relaxed it. r²SCAN at 500 eV (PAW, Γ point, dipole correction) then relaxed it for up to 12 steps, towards 0.12 eV/Å. Atoms tagged 0 stayed where the potentials put them, and those tagged 2 moved as one body. The undoped stacks' and crystalline oxides' values were calculated beforehand in the DFT code, with the same PAW files. A threshold shift is the vacuum step of a blank, which is the same stack with a layer of HfO₂, less this stack's. In trials with Tc alone, no chain of bonds joined the silica to the hafnia in 8 of 11 cells. The shift of such a cell is that of two separate faces with the oxide between them, and not of a bonded gate stack.", "check_against_measurements": "This method missed its check: for six elements, differences between mean shifts were 0.32 V off, where 0.25 was allowed and predicting no change gives 0.44. That supports a large change's direction, and not its size. The other quantities are unchecked. No measured shift was compared for Ce. No measured shift was compared for Tc.", "limits": "There is no silicon channel, gate metal or fixed charge, and the layer was put at the interface by hand. The potentials have no explicit long-range electrostatics. PET-MAD's energies favour large dipoles more than r²SCAN's do, so it probably exaggerates differences between layers. The slab's free faces can set its gap. The melt's height is fixed by an assumed volume for each oxide, which the added thickness mostly repeats.", "note": "This is one small glass. Its step scatters from glass to glass by 0.6 to 1.2 V, depending on the layer, so only the mean of many is a prediction. A state's shares are as the DFT code divides it among the atoms, and another division would give other shares.", "zero_of_the_shifts": "The blank only adds HfO₂ to HfO₂, which should shift nothing, yet its vacuum step lies 0.26 ± 0.05 V from that of the stack with no layer, for an unknown cause. So the zero of these shifts is unsure by about that much, and those from the blank were mostly more negative than the measured ones.", "threshold_shift_of_all_cells_V": {"mean": -0.52, "standard_error": 0.061, "cells": 114, "mean_from_the_stack_with_no_layer": -0.253}, "r2SCAN": {"vacuum_step_hafnia_less_silica_eV": -1.045, "slab_gap_eV": 1.19, "highest_filled_state_shares": {"O": 0.95, "Si": 0.0, "Hf": 0.05, "Tc": 0.0, "Ce": 0.0}, "lowest_empty_state_shares": {"O": 0.05, "Si": 0.0, "Hf": 0.0, "Tc": 0.0, "Ce": 0.95}, "threshold_shift_V": 0.029, "largest_force_left_eV_per_angstrom": 0.249, "dopants": {"Ce": {"effective_coordination_number": 4.09, "oxygen_bond_angstrom": 2.18, "share_of_its_oxygens_on_Si": 0.19, "share_of_its_oxygens_on_Hf": 0.73}, "Tc": {"effective_coordination_number": 4.76, "oxygen_bond_angstrom": 1.809, "share_of_its_oxygens_on_Si": 0.0, "share_of_its_oxygens_on_Hf": 0.67}}, "Si_O_Si_bridges": 42, "oxygens_on_one_Si": 12, "O_O_bonds": 0}, "structure_from_the_learned_potentials": {"cell_angstrom": [10.5, 10.5, 30.0], "elements": "O Si O O O Si Si Si Si O O Si O O O O Si O O O O O O Si O Si O O O O O Si O O O O Si O O Si O O Si O Si Si O O O Si Si Si Si O Si Si O Si O O O Si Si O O O O O O O O O O Hf O O O Hf Hf Hf O O O Hf O O O O Hf Hf Hf Hf O Hf Hf O O O O O Hf Hf O O O Hf Hf Hf O O O O O O O Hf O O O O O O O Hf O O Hf Hf Hf O O Hf O O O O Hf O O O O O O Hf Tc O O O O Ce O Ce Ce O O O Ce O O Ce O O Tc O O Ce O O O O O", "tags": "100111011111110000011000110101110111101010111000010100011101000001110001222211122121211111112122112221212221222211121112211212122111221122112212111111111111111111111111111", "positions_angstrom": [[4.92, 9.099, 12.496], [4.524, 10.298, 5.723], [1.972, 4.996, 6.269], [2.958, 0.056, 9.328], [1.238, 8.148, 18.669], [4.684, 2.084, 11.691], [3.104, 3.962, 6.839], [1.504, 2.092, 15.885], [5.257, 8.394, 11.092], [9.671, 9.34, 12.046], [10.127, 3.562, 18.941], [10.092, 7.757, 12.128], [1.127, 5.461, 18.714], [7.679, 2.804, 10.181], [4.598, 0.019, 7.361], [3.506, 0.895, 5.06], [0.924, 6.164, 6.734], [7.426, 4.479, 6.116], [9.435, 8.549, 8.433], [0.137, 4.364, 13.5], [3.375, 1.102, 11.614], [1.912, 10.171, 6.665], [0.801, 6.593, 8.303], [9.848, 1.529, 6.067], [0.39, 7.59, 10.688], [7.79, 6.597, 10.876], [3.828, 8.836, 5.499], [8.959, 1.307, 11.981], [4.62, 3.964, 6.172], [4.158, 7.237, 10.784], [2.939, 4.932, 10.876], [10.176, 7.335, 9.233], [3.237, 8.404, 8.018], [7.718, 3.161, 12.967], [0.691, 1.608, 14.543], [4.873, 5.655, 12.736], [4.739, 5.635, 14.372], [7.57, 10.186, 7.316], [2.16, 2.596, 9.786], [2.565, 8.672, 6.543], [6.759, 7.807, 11.015], [9.697, 3.078, 6.474], [7.569, 2.189, 11.68], [6.161, 1.371, 11.676], [3.607, 6.097, 11.79], [2.15, 1.126, 5.943], [9.974, 0.565, 7.38], [9.91, 5.659, 6.35], [6.497, 2.114, 6.703], [3.273, 3.805, 9.781], [7.138, 0.727, 6.133], [9.77, 0.169, 11.118], [8.919, 4.444, 6.822], [8.658, 4.427, 8.441], [4.135, 9.626, 8.646], [7.344, 4.169, 9.381], [5.246, 9.323, 9.735], [2.303, 1.069, 10.382], [6.092, 4.233, 8.318], [2.459, 6.59, 12.795], [2.488, 2.455, 6.839], [8.942, 10.105, 8.198], [6.124, 3.7, 6.775], [1.508, 7.546, 6.06], [8.492, 1.073, 5.288], [7.015, 5.214, 10.581], [8.905, 0.124, 9.738], [8.806, 6.59, 9.622], [3.309, 4.565, 8.304], [6.03, 0.002, 5.187], [0.724, 1.404, 5.21], [4.618, 3.046, 10.347], [3.601, 2.688, 23.122], [5.351, 3.804, 23.403], [0.104, 5.214, 22.922], [5.344, 5.175, 24.872], [1.675, 9.382, 21.278], [7.131, 10.396, 20.733], [7.052, 4.631, 20.669], [7.104, 1.221, 24.513], [7.102, 10.465, 22.931], [2.526, 1.349, 20.822], [1.85, 10.425, 24.885], [1.629, 9.79, 17.452], [7.098, 7.938, 23.114], [5.374, 9.275, 21.318], [3.522, 5.255, 19.859], [7.025, 0.868, 18.134], [4.939, 1.267, 18.158], [10.348, 4.82, 17.212], [0.093, 5.02, 20.594], [3.591, 10.072, 20.673], [3.589, 5.215, 22.922], [6.935, 4.542, 16.91], [8.855, 3.803, 23.406], [8.848, 5.178, 24.873], [3.113, 2.001, 15.788], [3.787, 2.763, 18.722], [8.856, 10.426, 24.883], [5.352, 10.426, 24.886], [5.349, 9.056, 23.413], [3.531, 3.129, 20.58], [3.598, 10.464, 22.929], [3.392, 10.351, 18.604], [0.104, 2.688, 23.124], [3.595, 6.466, 24.507], [1.852, 3.806, 23.41], [4.815, 2.628, 15.018], [0.103, 10.466, 22.925], [0.097, 7.94, 23.117], [5.355, 2.368, 24.933], [1.844, 7.619, 24.937], [8.902, 4.073, 21.315], [8.254, 0.925, 15.826], [3.581, 7.971, 19.95], [3.602, 1.219, 24.513], [0.994, 3.652, 16.037], [9.007, 9.35, 21.306], [7.241, 9.053, 14.854], [1.854, 2.368, 24.94], [5.349, 7.616, 24.935], [5.746, 2.8, 16.851], [8.677, 5.95, 16.757], [7.096, 6.469, 24.502], [0.127, 10.343, 19.256], [7.094, 5.214, 22.918], [1.479, 5.614, 14.228], [8.849, 9.056, 23.409], [0.103, 1.217, 24.513], [6.367, 6.382, 20.32], [3.167, 6.781, 17.657], [0.041, 8.271, 20.326], [7.105, 2.689, 23.119], [8.845, 7.618, 24.934], [7.324, 3.87, 18.82], [1.701, 3.792, 21.237], [1.847, 9.056, 23.41], [3.597, 7.939, 23.123], [0.651, 6.268, 15.945], [4.818, 7.157, 14.915], [1.848, 5.176, 24.884], [8.852, 2.369, 24.94], [9.455, 6.603, 20.137], [0.097, 6.47, 24.507], [2.611, 6.603, 19.249], [3.325, 4.88, 14.76], [0.201, 7.398, 13.586], [5.573, 0.776, 14.971], [5.384, 3.677, 21.27], [5.762, 7.684, 18.85], [5.558, 9.693, 16.987], [8.829, 1.95, 18.262], [4.515, 9.256, 14.641], [6.0, 6.139, 17.519], [8.8, 3.459, 16.458], [4.55, 2.855, 13.076], [9.444, 7.715, 15.564], [8.197, 9.064, 17.195], [5.863, 4.618, 15.04], [0.313, 0.994, 20.938], [1.416, 6.731, 20.807], [8.774, 6.77, 12.157], [7.198, 10.109, 16.259], [7.22, 8.989, 19.411], [0.974, 1.204, 17.139], [9.483, 2.784, 14.176], [2.854, 9.466, 15.889], [0.113, 9.1, 16.238], [5.278, 0.986, 20.138], [8.559, 1.381, 20.381], [0.815, 0.586, 10.851]]}, "structure_after_r2SCAN": {"cell_angstrom": [10.5, 10.5, 30.0], "elements": "O Si O O O Si Si Si Si O O Si O O O O Si O O O O O O Si O Si O O O O O Si O O O O Si O O Si O O Si O Si Si O O O Si Si Si Si O Si Si O Si O O O Si Si O O O O O O O O O O Hf O O O Hf Hf Hf O O O Hf O O O O Hf Hf Hf Hf O Hf Hf O O O O O Hf Hf O O O Hf Hf Hf O O O O O O O Hf O O O O O O O Hf O O Hf Hf Hf O O Hf O O O O Hf O O O O O O Hf Tc O O O O Ce O Ce Ce O O O Ce O O Ce O O Tc O O Ce O O O O O", "tags": "100111011111110000011000110101110111101010111000010100011101000001110001222211122121211111112122112221212221222211121112211212122111221122112212111111111111111111111111111", "positions_angstrom": [[4.801, 9.177, 12.311], [4.524, 10.298, 5.723], [1.972, 4.996, 6.269], [2.98, 0.042, 9.387], [1.324, 8.538, 18.434], [4.705, 2.139, 11.654], [3.104, 3.962, 6.839], [1.66, 2.485, 15.687], [5.271, 8.421, 10.976], [9.637, 9.411, 12.043], [10.309, 3.843, 18.71], [10.101, 7.84, 12.081], [1.23, 5.855, 18.505], [7.645, 2.794, 10.141], [4.598, 0.019, 7.361], [3.506, 0.895, 5.06], [0.924, 6.164, 6.734], [7.426, 4.479, 6.116], [9.435, 8.549, 8.433], [0.181, 4.685, 13.357], [3.389, 1.159, 11.661], [1.912, 10.171, 6.665], [0.801, 6.593, 8.303], [9.848, 1.529, 6.067], [0.402, 7.672, 10.66], [7.807, 6.613, 10.872], [3.828, 8.836, 5.499], [8.974, 1.387, 11.947], [4.62, 3.964, 6.172], [4.153, 7.301, 10.576], [3.016, 4.94, 10.867], [10.188, 7.35, 9.222], [3.237, 8.404, 8.018], [7.741, 3.289, 12.87], [0.934, 2.003, 14.309], [4.958, 5.945, 12.586], [4.852, 6.055, 14.211], [7.57, 10.186, 7.316], [2.166, 2.607, 9.809], [2.565, 8.672, 6.543], [6.767, 7.818, 11.003], [9.697, 3.078, 6.474], [7.569, 2.238, 11.655], [6.17, 1.403, 11.72], [3.637, 6.21, 11.651], [2.15, 1.126, 5.943], [9.974, 0.565, 7.38], [9.91, 5.659, 6.35], [6.497, 2.114, 6.703], [3.289, 3.805, 9.764], [7.138, 0.727, 6.133], [9.771, 0.227, 11.103], [8.919, 4.444, 6.822], [8.658, 4.427, 8.441], [4.135, 9.626, 8.646], [7.343, 4.179, 9.368], [5.335, 9.361, 9.642], [2.321, 1.084, 10.411], [6.092, 4.233, 8.318], [2.509, 6.714, 12.671], [2.488, 2.455, 6.839], [8.942, 10.105, 8.198], [6.124, 3.7, 6.775], [1.508, 7.546, 6.06], [8.492, 1.073, 5.288], [7.042, 5.223, 10.58], [8.915, 0.146, 9.73], [8.837, 6.589, 9.633], [3.309, 4.565, 8.304], [6.03, 0.002, 5.187], [0.724, 1.404, 5.21], [4.64, 3.014, 10.267], [3.782, 3.104, 22.84], [5.532, 4.22, 23.122], [0.285, 5.631, 22.64], [5.526, 5.591, 24.59], [1.858, 9.819, 20.985], [7.303, 10.763, 20.49], [7.229, 5.158, 20.409], [7.285, 1.638, 24.231], [7.283, 10.881, 22.649], [2.746, 1.771, 20.577], [2.031, 10.841, 24.603], [1.653, 10.234, 17.32], [7.28, 8.355, 22.832], [5.557, 9.67, 21.035], [3.671, 5.668, 19.569], [7.118, 1.325, 17.425], [5.003, 1.623, 17.739], [10.507, 5.125, 17.051], [0.259, 5.425, 20.37], [3.785, 10.473, 20.373], [3.77, 5.631, 22.64], [7.089, 4.957, 16.741], [9.036, 4.219, 23.124], [9.029, 5.594, 24.591], [3.272, 2.338, 15.73], [3.897, 3.104, 18.502], [9.038, 10.842, 24.601], [5.533, 10.842, 24.604], [5.53, 9.472, 23.131], [3.705, 3.62, 20.305], [3.779, 10.88, 22.647], [3.392, 10.79, 18.332], [0.285, 3.104, 22.842], [3.776, 6.882, 24.225], [2.033, 4.222, 23.128], [4.847, 3.272, 14.885], [0.284, 10.882, 22.643], [0.278, 8.356, 22.835], [5.536, 2.784, 24.651], [2.025, 8.035, 24.655], [9.07, 4.465, 21.042], [8.48, 1.164, 15.275], [3.772, 8.41, 19.554], [3.784, 1.635, 24.231], [1.224, 4.077, 15.791], [9.17, 9.751, 21.05], [6.86, 9.706, 14.233], [2.035, 2.784, 24.658], [5.53, 8.032, 24.653], [5.768, 3.373, 16.689], [8.852, 6.293, 16.665], [7.277, 6.885, 24.22], [0.282, 10.816, 19.008], [7.275, 5.63, 22.636], [1.555, 5.816, 14.162], [9.03, 9.472, 23.127], [0.284, 1.633, 24.231], [6.55, 6.88, 19.894], [3.214, 7.083, 17.342], [0.201, 8.652, 20.138], [7.286, 3.105, 22.837], [9.026, 8.034, 24.652], [7.521, 4.317, 18.595], [1.834, 4.165, 20.965], [2.028, 9.472, 23.128], [3.778, 8.355, 22.841], [0.786, 6.631, 15.838], [4.758, 7.567, 14.732], [2.029, 5.592, 24.602], [9.034, 2.785, 24.658], [9.594, 7.009, 19.964], [0.278, 6.886, 24.225], [2.765, 7.028, 18.973], [3.536, 5.122, 14.65], [0.283, 7.569, 13.515], [5.727, 1.366, 14.978], [5.585, 4.125, 20.968], [6.045, 8.23, 18.379], [5.448, 10.105, 16.658], [9.011, 2.214, 17.945], [4.351, 9.644, 14.386], [6.134, 6.583, 17.151], [8.964, 3.774, 16.202], [4.578, 3.029, 12.962], [9.592, 8.04, 15.491], [7.856, 9.32, 16.549], [6.058, 5.101, 14.805], [0.564, 1.479, 20.683], [1.607, 7.136, 20.576], [8.794, 6.845, 12.152], [7.096, 10.653, 15.67], [7.512, 9.532, 19.026], [0.987, 1.668, 16.912], [9.583, 3.022, 13.987], [2.733, 9.841, 15.633], [0.019, 9.577, 16.201], [5.512, 1.227, 19.655], [8.656, 1.755, 20.011], [0.83, 0.605, 10.876]]}, "run_times": ["melt and quench of 2 cells with the learned potential PET-MAD, 64 runs (171 atoms): 2,659 to 7,281 s each on 4 vCPUs (AMD EPYC, Intel Xeon).", "r²SCAN relaxation, 127 runs (171 atoms): 703 to 15,956 s each on 16 vCPUs (AMD EPYC, Intel Xeon).", "HSE06 single point, 4 runs (171 atoms): 905 to 3,491 s each on 16 vCPUs (AMD EPYC, Intel Xeon).", "r²SCAN relaxation, with no result as it passed its time limit: 21,604 s on 16 vCPUs (AMD EPYC)."]}